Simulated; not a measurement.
{"formula": "NaCrTi2O6", "space_group": "C2/c", "property": "relaxed structure and formation energy", "method": {"name": "r²SCAN+U (U = 1 eV on Cr and 1.4 eV on Ti)", "program": "dft", "known_error": "On oxides and halides with a U in our tests, it missed measured formation enthalpies by 0.03 eV per atom and volumes by 1% on average. Its competing phases and elements may have used any of our builds. Put on one zero, their energies agreed within 0.13 meV per atom in nine of ten, but about one magnetic run in fifty ended in another state."}, "notes": ["A learned potential took the relaxation's first steps, and DFT finished it. No distortion of lower symmetry was looked for, except any that an order of spins or orbitals brings, so the crystal may be unstable against one.", "The hull is built from a list of measured and predicted phases of these elements, in the same method. Most of those were relaxed by a learned potential and then loosely by DFT, which in a few left the potential's cell as it was.", "The energies of the metals with a U, and of O₂, F₂ and Cl₂, each have a shift that is fitted to measured formation enthalpies.", "A label such as O1 counts that element's sites, in the structure's order.", "The formation energy is relative to bcc Na, Cr's fitted energy, Ti's fitted energy and O₂'s fitted energy.", "Our list of phases has no other structure of this formula, so none was compared.", "Its gap is called direct or indirect in the zone of the magnetic cell, which is twice as large as the crystal's primitive cell and folds its bands.", "In our tests on oxides, the gap in r²SCAN with a U missed measured ones by 0.5 eV on average, and was about as often too wide as too narrow.", "r²SCAN+U can choose the wrong magnetic order, or give one to a crystal that really has none."], "structure": {"cell": {"a": 10.82, "b": 8.95, "c": 5.498, "beta": 112.21}, "sites": [["Na", "4e", 0, 0.2001, 0.25], ["Cr", "4e", 0, 0.5743, 0.25], ["Ti", "8f", 0.2253, 0.1048, 0.8364], ["O", "8f", 0.097, 0.4163, 0.1406], ["O", "8f", 0.1502, 0.0225, 0.5033], ["O", "8f", 0.1498, 0.2887, 0.7772]], "relaxed_in": "r²SCAN+U (U = 1 eV on Cr and 1.4 eV on Ti)", "before_relaxation": {"source": "a calculated one from the Open Quantum Materials Database", "space_group": "C2/c", "cell": {"a": 10.674, "b": 8.971, "c": 5.493, "beta": 111.61}, "sites": [["Na", "4e", 0, 0.1964, 0.25], ["Cr", "4e", 0, 0.574, 0.25], ["Ti", "8f", 0.2227, 0.1051, 0.8375], ["O", "8f", 0.0972, 0.4121, 0.1426], ["O", "8f", 0.1419, 0.0164, 0.5108], ["O", "8f", 0.1526, 0.2923, 0.7688]]}}, "values": {"formation_energy_eV_per_atom": -2.853, "energy_above_hull_meV_per_atom": 43, "band_gap_eV": 2.88, "gap_is_direct": false, "least_direct_gap_eV": 2.89, "density_g_per_cm3": 3.59, "volume_Å3_per_atom": 12.32, "magnetic_order": "antiferromagnetic", "kind_of_order_is_decided_in_this_method": true, "net_moment_μB_per_formula_unit": 0.0, "dimensions_of_bonding": 3, "is_polar": false, "nearest_neighbours_Å": {"Ti–O": 1.81, "Cr–O": 1.99, "Na–O": 2.32}, "neighbours": {"Na": "8 O (4 at 2.32 to 2.38 and 4 at 2.85 to 3.18 Å) [2 more O at 3.63 Å]", "Cr": "6 O (4 at 1.99 and 2 at 2.00 Å) [CrO₆ octahedron, angles 79 to 104°]", "Ti": "5 O (4 at 1.81 to 1.89 and 1 at 2.25 Å) [distorted TiO₅ trigonal bipyramid]", "O1": "1 Ti at 1.89 Å, 2 Cr at 1.99 and 2.00 Å and 1 Na at 2.38 Å", "O2": "2 Ti at 1.83 and 1.85 Å (129° apart) and 2 Na at 2.32 and 3.18 Å", "O3": "2 Ti at 1.81 and 2.25 Å, 1 Cr at 1.99 Å and 1 Na at 2.85 Å"}, "shortest_distances_of_other_pairs_Å": {"Cr–Ti": 3.0, "Cr–Cr": 3.05, "Ti–Ti": 3.09, "Na–Ti": 3.34, "Na–Cr": 3.35}, "lowest_mixture_of_other_formulas": [{"formula": "Na4Ti5O12", "space_group": "P-3", "share_of_atoms": 0.525, "formation_energy_eV_per_atom": -2.972, "structure_is_from": "the Materials Project"}, {"formula": "Cr2O3", "space_group": "R-3c", "share_of_atoms": 0.25, "formation_energy_eV_per_atom": -2.375, "structure_is_from": "the Materials Project"}, {"formula": "TiO2", "space_group": "I4_1/amd", "share_of_atoms": 0.225, "formation_energy_eV_per_atom": -3.301, "structure_is_from": "the Materials Project"}], "energy_above_that_mixture_meV_per_atom": 43}, "notes_on_the_results": {"notes": ["Through its 8 O, Na shares edges with 2 Na, 3 Cr and 4 Ti, and corners with 6 Ti. Through its 6 O, Cr shares edges with 3 Na, 2 Cr and 2 Ti, and corners with 4 Ti. Through its 5 O, Ti shares edges with 2 Na, 1 Cr and 1 Ti, and corners with 3 Na, 2 Cr and 2 Ti (Ti–O–Ti 129°).", "The TiO₂ in the mixture lies 8 meV per atom below its usual form, which is in space group P4_2/mnm (COD 9001681).", "Occupations of the d shells' natural orbitals, out of 1 for each spin, with U = 1 eV on Cr and 1.4 eV on Ti: Cr, majority 0.98, 0.97 × 2, 0.31, 0.30 and minority 0.24, 0.23, 0.10, 0.09 × 2; Ti, 0.28, 0.26, 0.24, 0.17, 0.16 in both spins."]}, "run_times": {"relaxation_and_ground_state": ["The learned potential PET-OMat, first guess at the structure, which DFT may not use (20 atoms): 15 s on 4 vCPUs (AMD EPYC).", "r²SCAN+U single point, 7 runs (20 atoms): from 8 s (45 k-points, light settings) to 39 s (36 k-points, spin-polarised) on 4 vCPUs, summing to 2.1 min.", "r²SCAN+U single point, 12 runs (spin-polarised): from 6 s to 68 s (both of those: 40 atoms, 24 k-points, light settings) on 16 vCPUs, summing to 4.6 min.", "r²SCAN+U relaxation (20 atoms, 36 k-points, spin-polarised, 7 steps): 23 s on 16 vCPUs (Intel Xeon).", "r²SCAN+U single point with band energies, 3 runs (40 atoms, 84 k-points, spin-polarised): from 31 s (bands at 10 k-points) to 75 s (bands at 75 k-points) on 16 vCPUs (Intel Xeon), summing to 2.8 min.", "Together these used 2.2 vCPU-hours."]}}